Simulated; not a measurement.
{"formula": "MgCdS2", "space_group": "Pna2_1", "property": "effective masses", "method": {"name": "r²SCAN without spin–orbit coupling or phonons, as the bare bands' conductivity masses, averaged over each edge's carriers at 300 K", "program": "The DFT code and BoltzTraP2 26.3.1", "known_error": "In our tests against HSE06 with spin–orbit coupling, r²SCAN's mean masses were 8% off for the electrons of 12 semiconductors and 13% off for the holes of nine, which were mostly too light."}, "notes": ["A carrier's mass is the harmonic mean over directions.", "The distance to the next band is the least at one k-point, among the states within 0.1 eV of the edge.", "The remaining notes are on the crystal's structure and ground state.", "The gap in r²SCAN is typically 20 to 30% too narrow, by our tests."], "values": {"electron_mass_mₑ": 0.26, "electron_masses_by_direction_mₑ": {"along c": 0.25, "along b": 0.26, "along a": 0.27}, "electron_density_of_states_mass_mₑ": 0.25, "effective_density_of_conduction_states_at_300_K_per_cm3": 3.2e+18, "conduction_bottom_at": "Γ", "distance_to_the_next_conduction_band_eV": 1.21, "hole_mass_mₑ": 1.8, "hole_masses_by_direction_mₑ": {"along c": 1.6, "along a": 1.9, "along b": 2.0}, "hole_density_of_states_mass_mₑ": 3.0, "effective_density_of_valence_states_at_300_K_per_cm3": 1.3e+20, "valence_top_at": "Γ", "distance_to_the_next_valence_band_eV": 0.0}, "structure": {"cell": {"a": 7.085, "b": 8.175, "c": 6.623}, "sites": [["Mg", "4a", 0.0823, 0.1255, 0], ["Cd", "4a", 0.0853, 0.6244, 0.0002], ["S", "4a", 0.0766, 0.1184, 0.37], ["S", "4a", 0.0893, 0.6317, 0.3858]], "relaxed_in": "r²SCAN", "starting_structure": "a calculated one from the Alexandria database"}, "ground_state": {"method": "r²SCAN", "program": "dft", "energy_above_hull_meV_per_atom": 11, "magnetic_order": "none"}, "run_times": {"this_property": ["r²SCAN single point with band energies, 6 runs (16 atoms, 36 k-points): from 12 s (bands at 36 k-points) to 40 s (bands at 320 k-points) on 16 vCPUs (AMD EPYC), summing to 2.6 min.", "r²SCAN single point with band energies (16 atoms, 36 k-points, bands at 1 k-point): 17 s on 4 vCPUs (AMD EPYC).", "BoltzTraP2, band interpolation and Boltzmann transport (16 atoms, 7 bands, 497 irreducible k-points): 16 s on 4 vCPUs (AMD EPYC).", "Together these used 44 vCPU-minutes."]}}